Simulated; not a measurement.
{"formula": "Y6As2PSe3", "space_group": "C2/m", "property": "electric field gradients and quadrupole couplings", "method": {"name": "r²SCAN", "program": "dft", "known_error": "In our tests on 74 crystals, 83 quadrupole couplings of various elements lay typically 10% from the measured ones, and within 25% four times in five, though small ones can be far off."}, "notes": ["The gradients are for atoms at rest. Vzz is the tensor's principal value of largest size. A coupling is the size of eQVzz/h, for the isotope's tabulated quadrupole moment Q (Stone, IAEA, INDC(NDS)-0833, 2021). A site's number counts its element's sites in the structure's order."], "caution": "Some of these results are doubtful; see the notes after them.", "values": {"sites": {"Y1": {"Vzz_1e21_V_per_m2": 0.49, "asymmetry": 0.0}, "Y2": {"Vzz_1e21_V_per_m2": 0.35, "asymmetry": 0.25}, "Y3": {"Vzz_1e21_V_per_m2": 0.46, "asymmetry": 0.15}, "As": {"Vzz_1e21_V_per_m2": 1.08, "asymmetry": 0.35, "Vzz_axis": "at 59° to its shortest bond (to Y)", "isotope": "75As", "quadrupole_coupling_size_MHz": 8.12, "highest_NQR_line_MHz": 4.14}, "P": {"Vzz_1e21_V_per_m2": 0.46, "asymmetry": 0.69}, "Se1": {"Vzz_1e21_V_per_m2": -1.23, "asymmetry": 0.38}, "Se2": {"Vzz_1e21_V_per_m2": -0.78, "asymmetry": 0.52}}}, "structure": {"cell": {"a": 17.849, "b": 4.069, "c": 8.192, "beta": 103.72}, "sites": [["Y", "4i", 0.1598, 0, 0.0869], ["Y", "4i", 0.1688, 0, 0.5758], ["Y", "4i", 0.4979, 0, 0.7659], ["As", "4i", 0.3333, 0, 0.667], ["P", "2a", 0, 0, 0], ["Se", "2c", 0, 0, 0.5], ["Se", "4i", 0.3322, 0, 0.1667]], "relaxed_in": "r²SCAN", "starting_structure": "a calculated one from the Alexandria database"}, "ground_state": {"method": "r²SCAN", "program": "dft", "energy_above_hull_meV_per_atom": 0, "magnetic_order": "none"}, "notes_on_the_results": {"notes": ["By Löwdin's projections, As's p orbital along the axis of Vzz holds 1.37 electrons, and the two across it 1.35 each on average. These counts move charge from anions to cations, so they compare only between sites with like neighbours, and to about 0.03 electron. In our tests an imbalance of under 0.2 electron followed the gradient poorly.", "At Y1, Y2, Y3, P, Se1 and Se2, a coarser mesh of k-points may change the gradient by up to a quarter, or by 0.04 × 10²¹ V/m² where it is small."]}, "run_times": {"this_property": ["r²SCAN single point with electric field gradients, 2 runs (12 atoms): 13 s (288 k-points) and 25 s (756 k-points) on 16 vCPUs (AMD EPYC).", "r²SCAN single point (12 atoms, 288 k-points): 18 s on 16 vCPUs (AMD EPYC).", "Together these used 15 vCPU-minutes."]}}